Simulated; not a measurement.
{"formula": "Co3Ni3Ir", "space_group": "P6_3/m", "property": "magnetic ground state among collinear orders", "method": {"name": "r²SCAN", "program": "dft", "known_error": "On metals of V to Ni other than oxides and halides in our tests, it told rightly whether a magnet has a net moment or is an antiferromagnet in 82 of 96, made strong magnets' net moments 14% too large on average, and gave moments to 13 of 22 that have no magnetic order. Its competing phases and elements may have used any of our builds. Put on one zero, their energies agreed within 0.13 meV per atom in nine of ten, but about one magnetic run in fifty ended in another state."}, "notes": ["The moments are spins alone, and a site's is that within a sphere whose radius is about 0.4 of its atom's shortest bond.", "The values with spin–orbit coupling rest on a further run, with no atom moved and the spins started along c. All the others leave it out.", "Moments that are too large can reverse the polarisation's sign, as they do in iron.", "r²SCAN puts the magnetic metals Cr, Fe and Co too low in energy beside many of their compounds, so one that has been made can seem unstable, most of all where that element is among its competing phases.", "In our tests r²SCAN made most magnetic metals' net moments too large, a few by over half. A weak moment can be several times too large, and even a large one may not be real.", "The magnetic orders were compared without spin–orbit coupling, which is strong on Ir, and can change which is lowest."], "caution": "Some of these results are doubtful; see the notes after them.", "structure": {"cell": {"a": 6.677, "c": 4.098}, "sites": [["Co", "6h", 0.4717, 0.0938, 0.25], ["Ni", "6h", 0.0424, 0.812, 0.25], ["Ir", "2c", "1/3", "2/3", 0.25]], "relaxed_in": "r²SCAN", "starting_structure": "a calculated one from the Alexandria database"}, "values": {"magnetic_order": "ferromagnetic", "kind_of_order_is_decided_in_this_method": true, "net_moment_μB_per_formula_unit": 8.77, "magnetisation_T": 1.29, "site_moments_μB": {"Co": 2.04, "Ni": 0.84, "Ir": 0.74}, "spin_polarisation_at_fermi_level_percent": -72, "with_spin_orbit": {"sizes_of_spin_moments_μB": {"Co": 2.04, "Ni": 0.84, "Ir": 0.73}, "net_spin_moment_μB_per_formula_unit": 8.76}, "without_it_on_the_same_k_points": {"sizes_of_spin_moments_μB": {"Co": 2.05, "Ni": 0.84, "Ir": 0.75}, "net_spin_moment_μB_per_formula_unit": 8.82}, "list_of_orders": [{"order": "parallel spins", "energy_meV_per_magnetic_atom": 0}, {"order": "spins opposed in none of the Ni–Ni pairs at 2.46 Å, 1/3 of the Co–Ni pairs at 2.48 Å, none of the Ni–Ni pairs at 2.49 Å and 1/3 of the Co–Ir pairs at 2.52 Å (0.7 μB on Ni and 0.4 μB on Ir)", "energy_meV_per_magnetic_atom": 111}, {"order": "spins opposed in none of the Ni–Ni pairs at 2.46 Å, none of the Co–Ni pairs at 2.48 Å, half of the Ni–Ni pairs at 2.49 Å and 1/3 of the Co–Ir pairs at 2.52 Å (0.6 μB on Ni and 0.2 μB on Ir)", "energy_meV_per_magnetic_atom": 115}, {"order": "spins opposed in all of the Ni–Ni pairs at 2.46 Å, half of the Co–Ni pairs at 2.48 Å and none of the Ni–Ni pairs at 2.49 Å (0.5 μB on only 2/3 of the Ni and 0.1 μB on Ir)", "energy_meV_per_magnetic_atom": 154}]}, "ground_state": {"method": "r²SCAN", "program": "dft", "energy_above_hull_meV_per_atom": 30}, "notes_on_the_results": {"notes": ["By their coarse meshes of k-points, the list's energies can be several meV off.", "The polarisation is averaged over about 0.1 eV, and is negative since it favours the minority spin.", "This is the lowest state found from 15 collinear starts. The list's distances and energies, per Co or Ni atom, are from rougher runs with fewer k-points, on the structure relaxed from parallel spins. With the two compared states relaxed and with the full k-points, the best other state (spins opposed in none of the Ni–Ni pairs at 2.46 Å, none of Co–Ni at 2.48 Å, half of Ni–Ni at 2.49 Å and 1/3 of Co–Ir at 2.52 Å) lies 104 meV per Co or Ni atom higher. The list leaves out further states, from +148 up."]}}